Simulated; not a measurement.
{"formula": "Sn5(BF4)F9", "space_group": "P2_1/c", "property": "point defect", "of": {"defect": "interstitial H"}, "method": {"name": "HSE06 supercell at one k-point, with the atoms held where r²SCAN+rVV10 left them after a search in PBEsol, and corrected for its size", "program": "VASP 6.6.1, with our DFT code for the band gap and the permittivities, and pydefect 0.10.1 for the correction", "known_error": "Hydrogen's levels were 0.09 eV from measured ones on average in eight semiconductors, though in wide gaps it came out deep where a shallow state is also seen."}, "notes": ["Charges from +1 to −1 were calculated, in a supercell of 152 atoms whose images lie 13.8 Å apart. There, at one mean-value k-point, away from Γ, VASP relaxed twelve defect structures with PBEsol, and then, with r²SCAN+rVV10, the best at each charge that the defect held. A relaxation stops, often at its first step in the second functional, once it is predicted to gain under 4 meV more in the first or 8 meV in the second, and that gain is counted. One that runs out of steps may have up to 50 meV left. The size correction (after Kumagai and Oba) uses a static permittivity of 10.8 to 17.4 by axis.", "Only its likeliest places were calculated, so a lower one may have been missed. Only the nearest neighbours are listed, so longer bonds may be left out.", "The remaining notes are on the crystal's structure and ground state.", "The gap of a halide in r²SCAN+rVV10 is typically 25 to 35% too narrow, by our tests."], "caution": "Some of these results are doubtful; see the notes after them.", "structure": {"cell": {"a": 13.453, "b": 7.546, "c": 13.801, "beta": 119.36}, "sites": [["Sn", "4e", 0.0517, 0.109, 0.3423], ["Sn", "4e", 0.1251, 0.5961, 0.5054], ["Sn", "4e", 0.2348, 0.084, 0.6811], ["Sn", "4e", 0.2982, 0.6096, 0.8183], ["Sn", "4e", 0.3791, 0.16, 0.9984], ["B", "4e", 0.4237, 0.6989, 0.1328], ["F", "4e", 0.0132, 0.1396, 0.9541], ["F", "4e", 0.078, 0.0908, 0.6834], ["F", "4e", 0.1179, 0.0162, 0.5026], ["F", "4e", 0.1452, 0.6229, 0.8242], ["F", "4e", 0.1934, 0.0307, 0.1639], ["F", "4e", 0.2017, 0.6952, 0.176], ["F", "4e", 0.2266, 0.1545, 0.0014], ["F", "4e", 0.2713, 0.1677, 0.3666], ["F", "4e", 0.3038, 0.5249, 0.3711], ["F", "4e", 0.3645, 0.6373, 0.6088], ["F", "4e", 0.3555, 0.5749, 0.0509], ["F", "4e", 0.445, 0.6388, 0.2362], ["F", "4e", 0.4741, 0.2244, 0.3688]], "relaxed_in": "r²SCAN+rVV10", "starting_structure": "a calculated one from the Materials Project"}, "values": {"host_band_gap_eV": 4.92, "stable_charges": [1, -1], "transition_levels": [{"charges": "+1/-1", "above_valence_band_eV": 2.88, "below_conduction_band_eV": 2.04}]}, "ground_state": {"method": "r²SCAN+rVV10", "program": "our DFT code", "energy_above_hull_meV_per_atom": 0, "magnetic_order": "none"}, "notes_on_the_results": {"notes": ["VASP then ran HSE06 on three of the defect's structures and on the perfect cell, with the atoms held. Those are the states that were stable in r²SCAN or might become so, and the hybrid hasn't tested any other charge. The valence-band top is the perfect cell's highest level, moved by r²SCAN's step from its k-point to the true top, and the gap of 4.9 eV is HSE06's by our DFT code. These values leave out spin–orbit coupling, which narrows the ground state's gap by 0.03 eV.", "As the Fermi level rises through the gap, the defect's charge goes from +1 to −1. (+1/−1) lies 2.88 eV above the valence-band top and 2.04 eV below the conduction-band bottom. It takes more than one electron at once (negative U), and there the charge 0 lies 0.81 eV higher.", "Counting from the valence-band top, the study from r²SCAN+rVV10's energies, in the same gap, has (+1/−1) at 2.73 eV.", "At a charge of +1, it has 2 F at 1.14 Å. At a charge of −1, it has 1 Sn at 1.79 Å, and 2 F atoms have moved 0.7 to 0.9 Å away from it.", "At a charge of −1 at least one starting structure didn't settle, or rearranged the whole cell, and is left out.", "HSE06 often makes so wide a gap too narrow, by a few tenths of an eV or, in the widest, by over 2 eV, so levels may lie further from one edge or both than is given, and one just inside the true gap may be missed.", "The remaining notes are on the crystal's structure and ground state.", "The crystal's relaxation moved far from the starting structure."]}, "run_times": {"this_property": ["Our DFT code, r²SCAN single point, 2 runs (76 atoms): 9 s (9 k-points) and 35 s (45 k-points) on 16 vCPUs (AMD EPYC).", "Our DFT code, r²SCAN single point with band energies, 4 runs (76 atoms): from 26 s (24 k-points, bands at 4 k-points) to 70 s (9 k-points, bands at 52 k-points) on 16 vCPUs (AMD EPYC), summing to 3.1 min.", "Our DFT code, HSE06 single point with band energies (76 atoms, 9 k-points, bands at 3 k-points): 11 min on 32 vCPUs (AMD EPYC).", "Our DFT code, r²SCAN DFPT Γ-point phonons, permittivity and Born charges with their ground state (76 atoms, 9 k-points, further k-points of its own for the field's response): 6.0 min on 16 vCPUs (AMD EPYC).", "pydefect, finite-size charge corrections, 15 runs: 2 to 3 s each on 4 vCPUs, summing to 34 s.", "Its runs, timed or not, include those on the perfect crystal, and the semilocal search for the defect's structures."]}}